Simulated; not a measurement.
{"formula": "Cs2HfF6", "space_group": "P-3m1", "property": "a first look at the phonon spectrum and its stability", "method": {"name": "harmonic phonons in a learned potential, starting from the crystal as relaxed in r²SCAN", "program": "the learned potential PET-OMat", "settings": {"potential": "PET-OMat"}, "run_in": "PET-OMat", "by_quantity": ["standard entropy: PET-OMat, harmonic, on a structure that the potential relaxed and DFT didn't, at 298 K", "heat capacity: PET-OMat, harmonic, at constant volume, on a structure that the potential relaxed and DFT didn't, at 298 K", "highest phonon at Γ without LO–TO splitting: PET-OMat, harmonic, on a structure that the potential relaxed and DFT didn't"], "in_general": "The potential, and not DFT, relaxes the crystal. Force constants come from moving each atom in a supercell. A potential has no electric fields or spins, so the LO–TO splitting is missing. In PET-MAD, 14 of 217 non-magnetic crystals known at room temperature have imaginary modes, and nine in ten of the stable ones' entropies lie within 8% of measured ones (CRC Handbook; Robie and Hemingway, 1995). The potential gives the forces, and no DFT is run. Our own scripts relax the crystal, and find the force constants and frequencies at the calculated wavevectors. phonopy interpolates, and the scripts sum over its modes."}, "notes": ["Dispersion: every mode's frequency in cm⁻¹ along three lines from Γ, in the reciprocal axes of the conventional cell, up to the wave that doubles the primitive cell. A point with * is interpolated."], "structure": {"cell": {"a": 6.382, "c": 4.986}, "sites": [["Cs", "2d", "1/3", "2/3", 0.3032], ["Hf", "1a", 0, 0, 0], ["F", "6i", 0.1513, 0.8487, 0.7779]], "relaxed_in": "r²SCAN", "starting_structure": "a measured one from the Crystallography Open Database"}, "values": {"has_no_imaginary_phonon_by_a_learned_potential": true, "lowest_optical_phonon_at_Γ_(negative_if_imaginary)_by_a_learned_potential_in_cm⁻¹": 51, "highest_phonon_at_Γ_without_the_LO_shift_by_a_learned_potential_in_cm⁻¹": 562, "lowest_phonon_among_the_waves_that_double_the_cell_(negative_if_imaginary)_by_a_learned_potential_in_cm⁻¹": 31, "most_imaginary_phonon_(negative_or_0_if_there_is_none)_by_a_learned_potential_in_cm⁻¹": 0, "top_of_the_phonon_spectrum_by_a_learned_potential_in_cm⁻¹": 566, "mean_phonon_frequency_by_a_learned_potential_in_cm⁻¹": 197, "ratio_of_the_lowest_phonon_gap's_upper_edge_to_its_lower_(1_if_there_is_no_gap)_by_a_learned_potential": 1.08, "zero-point_energy_by_a_learned_potential_in_meV_per_atom": 36.6, "vibrational_entropy_at_298_K_by_a_learned_potential_in_J/(K·mol_of_atoms)": 37.0, "harmonic_heat_capacity_at_298_K_by_a_learned_potential_in_J/(K·mol_of_atoms)": 22.3}, "notes_on_the_results": {"notes": ["Harmonic phonons in the learned potential PET-OMat, which learned PBE, from moving each atom in a supercell at least 12 Å across. The potential itself relaxed the crystal, to 20.82 Å³ per atom, and every value here is for that structure, which DFT didn't relax. The potential has no electric fields, so a polar insulator's LO–TO splitting is missing, and the top of its spectrum may be too low.", "Stability: no mode is imaginary at the wavevectors that were calculated, and the interpolation finds none between them, though it can miss a weak instability to a uniform strain.", "At Γ the optical modes are at 51 (×2), 56 (×2), 65 (×2), 75, 83 (×2), 132 (×2), 144, 168, 197 (×2), 231 (×2), 246, 451, 454 (×2), 461 (×2) and 562 cm⁻¹. The whole spectrum's top is 566 cm⁻¹.", "On the zone's boundary, where a wave doubles the cell, the lowest mode at each point is 31 cm⁻¹ at M, 34 cm⁻¹ at L and 44 cm⁻¹ at A. The softest has 56% of its kinetic energy on Hf and 37% on F, and moves the atoms mostly along c.", "Branches, with each element's share of their kinetic energy: 12 from 0 to 94 cm⁻¹ (50% Cs, 35% F, 16% Hf); 3 from 102 to 154 cm⁻¹ (99% F); 6 from 163 to 248 cm⁻¹ (89% F, 10% Hf); 5 from 436 to 509 cm⁻¹ (90% F); 1 from 562 to 566 cm⁻¹ (100% F). The widest gap between them spans 188 cm⁻¹. The lowest gap runs from 94 to 102 cm⁻¹, and the frequency of its upper edge is 1.08 times that of its lower edge.", "The mean frequency is 197 cm⁻¹. By element it is 64 for Cs, 148 for Hf and 249 for F. At 298 K the root-mean-square displacement along one axis, averaged over all directions, is 0.149 Å for Cs, 0.128 Å for Hf and 0.194 Å for F.", "The zero-point energy is 36.6 meV per atom, and the vibrational free energy, with it, is −28 meV per atom at 298 K, −172 at 600 K and −422 at 1000 K. At 298 K the entropy is 37.0 and the heat capacity at constant volume 22.3 J/(K·mol of atoms), which is 90% of 3R. These leave out anharmonicity, thermal expansion and any part of the electrons or spins.", "Along (ζ, 0, 0), ζ = 0: 0 (×3), 51 (×2), 56 (×2), 65 (×2), 75, 83 (×2), 132 (×2), 144, 168, 197 (×2), 231 (×2), 246, 451, 454 (×2), 461 (×2), 562; ζ = 1/4*: 19, 25, 40, 48, 52, 57, 57, 62, 72, 76, 85, 90, 130, 138, 148, 165, 198, 211, 229, 237, 244, 442, 455, 460, 469, 480, 565; ζ = 1/2: 31, 41, 43, 44, 46, 57, 66, 70, 76, 76, 86, 94, 128, 144, 153, 164, 201, 225, 228, 238, 243, 437, 455, 460, 474, 509, 564.", "Along (ζ, ζ, 0), ζ = 0: as above; ζ = 1/3*: 27, 43 (×2), 43, 62 (×2), 66 (×2), 69, 83 (×2), 92, 138 (×2), 154, 163, 209 (×2), 237, 241 (×2), 436, 457 (×2), 496 (×2), 564; ζ = 1/2: 31, 41, 43, 44, 46, 57, 66, 70, 76, 76, 86, 94, 128, 144, 153, 164, 201, 225, 228, 238, 243, 437, 455, 460, 474, 509, 564.", "Along (0, 0, ζ), ζ = 0: as above; ζ = 1/4: 23 (×2), 35, 54 (×2), 57, 61 (×2), 72, 76, 82 (×2), 121 (×2), 142, 198 (×2), 212, 234 (×2), 237, 451 (×2), 463 (×2), 496, 563; ζ = 1/2: 44 (×2), 46 (×2), 57, 60 (×2), 63, 66, 75, 82 (×2), 108 (×2), 139, 199 (×2), 222, 225, 237 (×2), 449 (×2), 464 (×2), 497, 565."]}, "run_times": {"this_calculation": ["The learned potential PET-OMat, relaxation, and finite-displacement phonons in a supercell (144 atoms, 54 displacements): 20 s on 4 vCPUs (Intel Xeon).", "phonopy, phonon spectrum and thermal properties from given force constants (9 atoms): 2 s on 4 vCPUs (AMD EPYC).", "phonopy, phonon dispersion from given force constants (9 atoms): 2 s on 4 vCPUs (AMD EPYC).", "Together these used 96 vCPU-seconds."]}}